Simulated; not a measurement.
{"formula": "AlO(OH)", "space_group": "Pmn2_1", "property": "the elastic constants, and the bulk, shear and Young's moduli, in a hybrid", "method": {"name": "small strains in a hybrid, starting from the crystal as relaxed in HSEsol", "program": "dft", "run_in": "HSEsol", "as_run": ["The DFT code strained the relaxed crystal in HSEsol. Its stresses are corrected for a coarse k-mesh by runs of r²SCAN."], "in_general": "The crystal is strained slightly along each independent direction, in the hybrid that relaxed it and its own magnetic order. Each cell's atoms are relaxed on a coarse k-mesh, and r²SCAN's change of stress on a fine one corrects for that, except in a magnetic or correlated insulator, or where a strain nearly closes r²SCAN's gap. The moduli are Hill's means at 0 K. The DFT code relaxes the crystal and each strained cell's atoms, and gives the stresses. Our own scripts combine them and fit the constants."}, "notes": ["The DFT code strained the relaxed crystal in HSEsol. Its stresses are corrected for a coarse k-mesh by runs of r²SCAN."], "structure": {"cell": {"a": 2.814, "b": 4.183, "c": 4.674}, "sites": [["Al", "2a", 0, 0.2268, 0], ["O", "2a", 0, 0.0029, 0.3434], ["O", "2a", 0, 0.4983, 0.6457], ["H", "2a", 0, 0.2996, 0.5162]], "relaxed_in": "HSEsol", "starting_structure": "a measured one from the Crystallography Open Database"}, "values": {"bulk_modulus_in_GPa": 188, "shear_modulus_in_GPa": 156, "Young's_modulus_in_GPa": 366}, "notes_on_the_results": {"notes": ["Elastic constants in GPa (atoms relaxed under strains of about 1%, x along a and y in the plane of a and b): C₁₁ = 449, C₁₂ = 80.6, C₁₃ = 105, C₂₂ = 376, C₂₃ = 58.8, C₃₃ = 390, C₄₄ = 186, C₅₅ = 138, C₆₆ = 139.", "A polycrystal, by Hill's mean: bulk modulus 188 GPa, shear modulus 156 GPa, Young's modulus 366 GPa, Poisson's ratio 0.18.", "Held at the hybrid's lattice and not its own, and with its atoms relaxed, r²SCAN gives a bulk modulus of 198 GPa and a shear modulus of 161 GPa."]}, "run_times": {"this_calculation": ["r²SCAN relaxation in a fixed cell for the elastic constants, 7 runs (8 atoms, 320 k-points): from 9 s (5 steps) to 15 s (6 steps) on 4 vCPUs (AMD EPYC), summing to 88 s.", "HSEsol relaxation in a fixed cell for the elastic constants, 6 runs (8 atoms, 54 k-points): from 22 s to 54 s (both of those: 3 steps) on 16 vCPUs, summing to 3.9 min.", "r²SCAN single point for the elastic constants, 12 runs (8 atoms): from 3 s (54 k-points) to 5 s (320 k-points) on 4 vCPUs (AMD EPYC), summing to 46 s.", "Together these used 71 vCPU-minutes."]}}